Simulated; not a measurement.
{"formula": "Sr2LaIrO6", "space_group": "P2_1/c", "property": "Mössbauer parameters", "of": {"nucleus": "193Ir"}, "method": {"name": "r²SCAN", "program": "dft", "known_error": "These runs use the DFT code's usual PAW data, as the ground state did."}, "notes": ["The hyperfine field rests on the calculated magnetic order, leaves out its orbital and dipolar parts, which can be as large, and isn't given as a value. It has hardly been tested at this nucleus, and may be several times off.", "Spin–orbit coupling is left out, which can move the gradients at and beside Ir. In our tests it moved some heavy elements' by next to nothing, and Bi's in Bi₂Se₃ by over half.", "The gradients are those of the magnetic state, whose order, uneven filling of the orbitals or slight distortion can give a site a gradient or an asymmetry that the structure's symmetry forbids.", "The gradient at Ir depends on how its open d shell is filled, which spin–orbit coupling, left out here, can change. In our tests on four salts of Fe with nearly degenerate d orbitals, the splittings were mostly 1.6 to 3 times too large.", "The remaining notes are on the crystal's structure and ground state.", "Without a U, r²SCAN can turn an insulating oxide or halide with moments into a metal.", "The magnetic orders were compared without spin–orbit coupling, which is strong on Ir, and can change which is lowest.", "r²SCAN can give a metal moments that are too large, or that the real one lacks, and can choose the wrong order."], "caution": "The crystal's structure or ground state is in some doubt; see the notes after the results.", "structure": {"cell": {"a": 5.883, "b": 5.994, "c": 10.114, "beta": 124.29}, "sites": [["Sr", "4e", 0.2676, 0.0473, 0.7526], ["La", "2a", 0, 0, 0], ["Ir", "2d", 0.5, 0, 0.5], ["O", "4e", 0.1835, 0.0284, 0.2761], ["O", "4e", 0.279, 0.6878, 0.0463], ["O", "4e", 0.3702, 0.2296, 0.0528]], "relaxed_in": "r²SCAN", "starting_structure": "a calculated one from the Alexandria database"}, "values": {"sites": {"Ir": {"isomer_shift_mm_per_s": -0.08, "quadrupole_splitting_mm_per_s": 3.79, "Vzz_1e21_V_per_m2": 23.2, "asymmetry": 0.6, "Vzz_axis": "at 45° to its shortest bond (to O)", "contact_hyperfine_field_T": null}}}, "ground_state": {"method": "r²SCAN", "program": "dft", "energy_above_hull_meV_per_atom": 34, "magnetic_order": "ferromagnetic"}, "notes_on_the_results": {"notes": ["The parameters are for atoms at rest. Velocities are for the γ ray of 73 keV. The splitting has the sign of eQVzz, for the ground level's tabulated quadrupole moment Q of +751 mb (Stone, IAEA, INDC(NDS)-0833, 2021).", "At Ir the calculation gives a contact hyperfine field of −60.6 T, counted as positive along the crystal's net spin moment.", "By Löwdin's projections in the DFT code, Ir's d orbitals hold 6.73 electrons, and dxy + dx²−y² − (dxz + dyz)/2 − dz² is +0.31, with z along the axis of Vzz. These counts move charge from anions to cations, so they compare only between sites with like neighbours, and to about 0.03 electron. A positive imbalance makes Vzz more positive, but uneven p orbitals, which aren't counted, often outweigh it.", "The isomer shift is against Ir metal, from the density at the nucleus by a straight line that is fitted to the measured shifts of 7 sites. So few sites make the known error itself unsure, and five of them are complex ions, which we calculated in salts of our own choice.", "The remaining notes are on the crystal's structure and ground state.", "By the formula's charges, its Ir has four 5d electrons, and in an octahedron spin–orbit coupling usually leaves such an ion with no moment (J = 0). So the real crystal may well have no moments on Ir, and no order of them. In our tests K₂OsBr₆ and Ba₂YIrO₆ kept their moments even with the coupling, though both are really non-magnetic (Warzanowski et al., doi:10.1103/PhysRevB.108.125120, 2023; and Hammerath et al., arXiv:1707.06027, 2017)."]}, "run_times": {"this_property": ["r²SCAN single point with electric field gradients (20 atoms, 640 k-points, spin-polarised): 2.2 min on 16 vCPUs (Intel Xeon).", "r²SCAN single point with electric field gradients on a coarser k-mesh as a check (20 atoms, 288 k-points, spin-polarised): 59 s on 16 vCPUs (Intel Xeon).", "r²SCAN single point (20 atoms, 480 k-points, spin-polarised): 1.9 min on 16 vCPUs (AMD EPYC).", "Together these used 81 vCPU-minutes."]}}